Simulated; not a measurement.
{"formula": "ScVO2Cl2", "space_group": "Pmm2", "property": "orbital make-up of the electronic states", "method": {"name": "r²SCAN+U+rVV10 (U = 1 eV on V), with Löwdin's projections of the states", "program": "our DFT code", "known_error": "In our tests on eleven compounds of Cr to Ni, VASP's U, which acts on other orbitals than our DFT code's, gave the d states 1 to 9 points more of the valence edge, in one made the lowest empty state another band's, and moved the d states' centre up by up to 0.4 eV and the anion's p down by up to 0.6 in the five where those were compared, while another choice of orbitals often changes a share by 10 to 60% of itself."}, "notes": ["Our DFT code projects the states on free atoms' orbitals, made orthogonal by Löwdin's method, and our own script averages over energy, so counts and shares are approximate.", "A shell's centre is the mean energy of the middle 80% of its filled states, over all its element's atoms, and its marks are the means around their 10% and 90% points. Its count includes its share of the bonds, so a formally empty shell has one too.", "What a shell has below the lowest energy that is counted, as in the 2s bands of N, O and F, is left out, so its count can be short.", "Energies are from the valence-band top, and states are counted down to −12 eV. A shell may have gaps between its marks, so its centre is a mean and needn't be a level. Weight in a distant band can pull a mark far out, and the centre too.", "The U lowers the filled states of the shell that it acts on and raises the empty ones, so these figures depend on its size.", "The shares of the highest filled and the lowest empty state are means over any states that are degenerate with them. Those within 0.3 eV can differ, since a flatter band nearby can outweigh that state.", "The rest of the states lies in shells that aren't named, such as most elements' outer s, or in no orbital, as between the atoms. Most metals' empty p shells aren't projected on, so their neighbours' counts and shares take in part of that weight.", "The d shell of Sc is wide enough to take in part of the neighbours' states, so its weight in the filled states can be too high.", "The remaining notes are on the crystal's structure and ground state.", "In our tests on oxides, the gap in r²SCAN with a U missed measured ones by 0.5 eV on average, and was about as often too wide as too narrow.", "r²SCAN+U+rVV10 can choose the wrong magnetic order, or give one to a crystal that really has none."], "caution": "The crystal's structure or ground state is in some doubt; see the notes after the results.", "structure": {"cell": {"a": 3.403, "b": 3.846, "c": 7.982}, "sites": [["Sc", "1a", 0, 0, 0], ["V", "1d", 0.5, 0.5, 0.2327], ["O", "1b", 0, 0.5, 0.0791], ["O", "1c", 0.5, 0, 0.162], ["Cl", "1b", 0, 0.5, 0.4426], ["Cl", "1c", 0.5, 0, 0.7718]], "relaxed_in": "r²SCAN+U+rVV10 (U = 1 eV on V)", "starting_structure": "a calculated one from the Open Quantum Materials Database"}, "values": {"filled_shells": {"Sc 3d": {"electrons_per_atom": 1.2, "centre_eV": -4.0, "lower_mark_eV": -5.5, "upper_mark_eV": -2.4}, "V 3d": {"electrons_per_atom": 3.1, "centre_eV": -2.28, "lower_mark_eV": -5.2, "upper_mark_eV": -0.2}, "O 2p": {"electrons_per_atom": 5.0, "centre_eV": -4.03, "lower_mark_eV": -5.6, "upper_mark_eV": -2.3}, "Cl 3p": {"electrons_per_atom": 5.4, "centre_eV": -2.95, "lower_mark_eV": -4.4, "upper_mark_eV": -2.1}}, "shares_within_0.3_eV_of_the_valence_band_top_percent": {"V 3d": 70, "O 2p": 15, "Cl 3p": 12, "Sc 3d": 1, "the rest": 2}, "shares_within_0.3_eV_of_the_conduction_band_bottom_percent": {"V 3d": 89, "O 2p": 6, "Cl 3p": 2, "Sc 3d": 1, "the rest": 2}, "shares_of_the_highest_filled_state_percent": {"V 3d": 66, "Cl 3p": 16, "O 2p": 15, "Sc 3d": 1, "the rest": 2}, "shares_of_the_lowest_empty_state_percent": {"V 3d": 92, "O 2p": 5, "the rest": 3}}, "ground_state": {"method": "r²SCAN+U+rVV10", "program": "our DFT code", "energy_above_hull_meV_per_atom": 28, "magnetic_order": "antiferromagnetic"}, "notes_on_the_results": {"notes": ["The remaining notes are on the crystal's structure and ground state.", "The electrons with a U may settle in several states, and this is the lowest that a search found in this cell."]}, "run_times": {"this_property": ["Our DFT code, r²SCAN+U+rVV10 single point with density of states (12 atoms, 128 k-points, 1,024-point k-mesh for the density of states, spin-polarised): 70 s on 16 vCPUs (Intel Xeon)."]}}